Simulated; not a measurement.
{"formula": "KMgNiAtO6", "space_group": "P312", "property": "Bader charges", "method": {"name": "r²SCAN+U (U = 2.4 eV on Ni), with Bader's analysis of the density", "program": "our DFT code", "known_error": "In our tests on over 100 crystals, our DFT code's and VASP's mean charges of an element differed by 0.01 e in the median, and by about 0.3 e at most, in perchlorates, where our DFT code's match a calculation with all the electrons."}, "notes": ["A Bader charge is not an oxidation state: in a salt it's usually smaller, and in an alloy it also counts how the atoms share the space.", "Our own script averages the atoms' charges, and gives any maximum of the density on a bond between two like atoms of a non-metal or metalloid to those atoms.", "The values leave out spin–orbit coupling.", "The remaining notes are on the crystal's structure and ground state.", "Nearly all the compounds of At from which the hull is built are copies of like elements' compounds, so a missing competing phase is likelier than usual.", "Spin–orbit coupling, left out unless a result names it, is strong in At. In our r²SCAN tests it raised four astatides' formation energies by 0.2 eV per At atom, lowered KAtF₄'s by as much, and narrowed the astatides' gaps by up to 0.9 eV.", "In our tests on oxides of divalent Mn or Ni, the gap in r²SCAN with a U was mostly too narrow, by up to 1.8 eV.", "r²SCAN+U can choose the wrong magnetic order, or give one to a crystal that really has none."], "structure": {"cell": {"a": 5.311, "c": 6.522}, "sites": [["K", "1a", 0, 0, 0], ["Mg", "1b", 0, 0, 0.5], ["Ni", "1d", "1/3", "2/3", 0.5], ["At", "1f", "2/3", "1/3", 0.5], ["O", "6l", 0.3454, 0.0119, 0.6622]], "relaxed_in": "r²SCAN+U (U = 2.4 eV on Ni)", "starting_structure": "a guess, made by putting other elements into another crystal's structure, with its cell estimated from like compounds, by learned potentials and a fit to DFT's volumes"}, "values": {"mean_charges_e": {"K": 0.9, "Mg": 1.75, "Ni": 1.34, "At": 3.24, "O": -1.2}, "mean_basin_volumes_Å3": {"K": 21.2, "Mg": 4.6, "Ni": 9.2, "At": 11.5, "O": 16.0}}, "ground_state": {"method": "r²SCAN+U", "program": "our DFT code", "energy_above_hull_meV_per_atom": 84, "magnetic_order": "antiferromagnetic"}, "notes_on_the_results": {"notes": ["The basins leave out 11% of the cell, where the density is under 0.001 electrons per bohr³."]}, "run_times": {"this_property": ["Our DFT code, r²SCAN+U single point with Bader charges (20 atoms, 144 k-points, spin-polarised): 75 s on 16 vCPUs (AMD EPYC)."]}}